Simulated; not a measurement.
{"formula": "Zr2Cu2Zn", "space_group": "P4/mbm", "property": "electric field gradients and quadrupole couplings", "method": {"name": "r²SCAN", "program": "dft", "known_error": "In our tests on 74 crystals, 83 quadrupole couplings of various elements lay typically 10% from the measured ones, and within 25% four times in five, though small ones can be far off."}, "notes": ["The gradients are for atoms at rest. Vzz is the tensor's principal value of largest size. A coupling is the size of eQVzz/h, for the isotope's tabulated quadrupole moment Q (Stone, IAEA, INDC(NDS)-0833, 2021)."], "caution": "Some of these results are doubtful; see the notes after them.", "values": {"sites": {"Zr": {"Vzz_1e21_V_per_m2": -6.08, "asymmetry": 0.79, "isotope": "91Zr", "quadrupole_coupling_size_MHz": 25.9, "highest_NQR_line_MHz": 7.1}, "Cu": {"Vzz_1e21_V_per_m2": -2.11, "asymmetry": 0.86, "Vzz_axis": "at right angles to c (towards a neighbouring Cu)", "isotope": "63Cu", "quadrupole_coupling_size_MHz": 11.2, "highest_NQR_line_MHz": 6.26}, "Zn": {"Vzz_1e21_V_per_m2": 4.7, "asymmetry": 0.0, "isotope": "67Zn", "quadrupole_coupling_size_MHz": 13.9, "highest_NQR_line_MHz": 4.16}}}, "structure": {"cell": {"a": 6.895, "c": 3.554}, "sites": [["Zr", "4g", 0.1717, 0.6717, 0], ["Cu", "4h", 0.3732, 0.8732, 0.5], ["Zn", "2b", 0, 0, 0.5]], "relaxed_in": "r²SCAN", "starting_structure": "a calculated one from the Alexandria database"}, "ground_state": {"method": "r²SCAN", "program": "dft", "energy_above_hull_meV_per_atom": 51, "magnetic_order": "none"}, "notes_on_the_results": {"notes": ["By Löwdin's projections, Cu's d orbitals hold 9.62 electrons, and dxy + dx²−y² − (dxz + dyz)/2 − dz² is +0.01, with z along the axis of Vzz. These counts move charge from anions to cations, so they compare only between sites with like neighbours, and to about 0.03 electron. A positive imbalance makes Vzz more positive, but uneven p orbitals, which aren't counted, often outweigh it.", "At Zr and Zn, a coarser mesh of k-points may change the gradient by up to a quarter, or by 0.04 × 10²¹ V/m² where it is small.", "Where the asymmetry is near 1, Vzz's sign and axis say little."]}, "run_times": {"this_property": ["r²SCAN single point with electric field gradients (10 atoms, 2,352 k-points): 19 s on 16 vCPUs (AMD EPYC).", "r²SCAN single point with electric field gradients (10 atoms, 1,078 k-points): 39 s on 4 vCPUs (AMD EPYC).", "r²SCAN single point (10 atoms, 504 k-points): 29 s on 4 vCPUs (AMD EPYC).", "Together these used 9.6 vCPU-minutes."]}}